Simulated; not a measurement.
{"formula": "PbTe2", "space_group": "Pa-3", "property": "phonon spectrum", "method": {"name": "harmonic phonons by finite displacements in r²SCAN+rVV10", "program": "The DFT code for the forces and phonopy 4.13 for the interpolation, with our own scripts for the force constants and sums", "known_error": "In our tests of r²SCAN on insulators without moments, the highest optical frequency at Γ, without any longitudinal shift, was typically 1.3% from the measured one (91 crystals) and the entropy at 298 K 1.2% (62), with nine in ten within about 6 and 4%, but one soft polar mode was 30% too low."}, "notes": ["The force constants are from frozen waves at 4 distinct wavevectors, on a superlattice that is at least 15 Å across.", "The LO–TO splitting is from Born charges and ε∞ found by perturbation theory with r²SCAN.", "The sums over the modes are given whether or not the crystal survives to each temperature, and leave out anharmonicity and thermal expansion.", "An instability between the calculated wavevectors could be missed, as could a weak one to a uniform strain.", "The Debye temperature is that of a Debye spectrum with the same mean frequency, and can lie far from the usual one, which rests on the sound waves.", "The dispersion's lines are in the reciprocal axes of the conventional cell, and run from Γ up to the wave that doubles the primitive cell. A point with * is interpolated, which is least sure for the lowest branches, and can make a real mode imaginary. At ζ = 0 the longitudinal modes have their shift for that direction.", "The vibrations are calculated without spin–orbit coupling, which can shift them with such heavy atoms.", "The remaining notes are on the crystal's structure and ground state.", "Without spin–orbit coupling, the gap in r²SCAN+rVV10 of a compound of Pb, Bi or Po can be far wider than the real one, as it is in PbTe and Bi₂Te₃.", "With spin–orbit coupling a gap in r²SCAN+rVV10 is usually too narrow, so it needn't be nearer the real one than the gap without."], "structure": {"cell": {"a": 7.683}, "sites": [["Pb", "4a", 0, 0, 0], ["Te", "8c", 0.3964, 0.3964, 0.3964]], "relaxed_in": "r²SCAN+rVV10", "starting_structure": "a calculated one from the Alexandria database"}, "values": {"has_imaginary_modes": false, "highest_frequency_cm-1": 183, "optical_frequencies_at_gamma_cm-1": [16, 16, 24, 24, 24, 31, 31, 31, 31, 60, 60, 60, 66, 66, 75, 76, 76, 76, 81, 81, 81, 90, 90, 90, 92, 92, 96, 96, 96, 180, 180, 180, 183], "frequencies_at_zone_boundary_cm-1": {"R": [9, 9, 9, 9, 27, 27, 27, 27, 43, 43, 43, 43, 82, 82, 82, 82, 84, 84, 84, 84, 86, 86, 86, 86, 88, 88, 88, 88, 90, 90, 90, 90, 179, 179, 179, 179], "X": [14, 14, 15, 15, 28, 28, 30, 30, 43, 43, 45, 45, 61, 61, 62, 62, 70, 70, 71, 71, 87, 87, 90, 90, 93, 93, 93, 93, 95, 95, 99, 99, 179, 179, 181, 181], "M": [18, 18, 18, 18, 27, 27, 27, 27, 52, 52, 52, 52, 60, 60, 60, 60, 81, 81, 81, 81, 86, 86, 86, 86, 90, 90, 90, 90, 99, 99, 99, 99, 179, 179, 179, 179]}, "dispersion_cm-1": {"(ζ, 0, 0)": {"ζ = 0": [0, 0, 0, 16, 16, 24, 24, 24, 31, 31, 31, 31, 60, 60, 61, 66, 66, 75, 76, 76, 77, 81, 81, 90, 90, 90, 92, 92, 96, 96, 96, 106, 180, 180, 180, 183], "ζ = 1/4*": [9, 9, 16, 20, 27, 27, 29, 29, 31, 32, 35, 37, 61, 62, 65, 67, 71, 72, 74, 75, 76, 81, 81, 91, 91, 92, 92, 93, 96, 96, 98, 104, 180, 180, 180, 182], "ζ = 1/2": [14, 14, 15, 15, 28, 28, 30, 30, 43, 43, 45, 45, 61, 61, 62, 62, 70, 70, 71, 71, 87, 87, 90, 90, 93, 93, 93, 93, 95, 95, 99, 99, 179, 179, 181, 181]}, "(ζ, ζ, 0)": {"ζ = 0": [0, 0, 0, 16, 16, 24, 24, 24, 31, 31, 31, 31, 60, 60, 61, 66, 66, 75, 76, 76, 77, 81, 81, 90, 90, 90, 92, 92, 96, 96, 96, 106, 180, 180, 180, 183], "ζ = 1/4*": [11, 12, 23, 24, 25, 26, 28, 31, 35, 39, 42, 43, 59, 60, 63, 69, 73, 74, 75, 76, 79, 80, 82, 91, 92, 92, 93, 94, 96, 96, 97, 104, 179, 180, 180, 181], "ζ = 1/2": [18, 18, 18, 18, 27, 27, 27, 27, 52, 52, 52, 52, 60, 60, 60, 60, 81, 81, 81, 81, 86, 86, 86, 86, 90, 90, 90, 90, 99, 99, 99, 99, 179, 179, 179, 179]}, "(ζ, ζ, ζ)": {"ζ = 0": [0, 0, 0, 16, 16, 24, 24, 24, 31, 31, 31, 31, 60, 60, 61, 66, 66, 75, 76, 76, 77, 81, 81, 90, 90, 90, 92, 92, 96, 96, 96, 106, 180, 180, 180, 183], "ζ = 1/4*": [12, 12, 23, 23, 23, 28, 30, 30, 36, 46, 46, 48, 59, 59, 61, 72, 74, 74, 79, 79, 82, 85, 85, 90, 91, 91, 94, 94, 95, 95, 96, 103, 179, 179, 179, 181], "ζ = 1/2": [9, 9, 9, 9, 27, 27, 27, 27, 43, 43, 43, 43, 82, 82, 82, 82, 84, 84, 84, 84, 86, 86, 86, 86, 88, 88, 88, 88, 90, 90, 90, 90, 179, 179, 179, 179]}}, "density_of_states": {"bin_width_cm-1": 10, "percent_of_modes": [1, 6, 14, 4, 7, 4, 7, 11, 13, 20, 2, 0, 0, 0, 0, 0, 0, 8, 3]}, "mean_frequency_cm-1": 76, "mean_frequency_by_element_cm-1": {"Pb": 57, "Te": 85}, "debye_temperature_of_the_mean_frequency_K": 146, "widest_gap_cm-1": 73, "branch_groups": [{"branches": 32, "range_cm-1": [0, 106], "kinetic_energy_percent": {"Te": 63, "Pb": 37}}, {"branches": 4, "range_cm-1": [179, 183], "kinetic_energy_percent": {"Te": 100}}], "zero_point_energy_meV_per_atom": 14.1, "vibrational_free_energy_meV_per_atom": {"50 K": 11, "100 K": -1, "200 K": -41, "298 K": -93, "600 K": -296, "1000 K": -626}, "vibrational_entropy_J_per_K_mol_atoms": {"50 K": 15.7, "100 K": 29.5, "200 K": 45.6, "298 K": 55.4, "600 K": 72.7, "1000 K": 85.4}, "isochoric_heat_capacity_J_per_K_mol_atoms": {"50 K": 17.0, "100 K": 22.1, "200 K": 24.1, "298 K": 24.6, "600 K": 24.9, "1000 K": 24.9}, "isochoric_specific_heat_at_298_K_J_per_g_K": 0.159, "mean_on_site_force_constant_N_per_m": {"Pb": 50, "Te": 73}, "rms_displacement_along_one_axis_at_298_K_Å": {"Pb": 0.197, "Te": 0.197}, "rms_displacement_along_one_axis_at_0_K_Å": {"Pb": 0.046, "Te": 0.05}}, "ground_state": {"method": "r²SCAN+rVV10", "program": "dft", "energy_above_hull_meV_per_atom": 69, "magnetic_order": "none"}, "notes_on_the_results": {"notes": ["The optical frequencies at Γ are without the shift of the longitudinal modes, which takes none above the highest.", "The zone's boundary is listed only where a wave doubles the cell. The softest mode there has 56% of its kinetic energy on Pb and 44% on Te. Pb moves furthest.", "The remaining notes are on the crystal's structure and ground state.", "Another structure of this formula, one built by analogy with a form of PbSe₂, in space group I4/mcm, lies 19 meV per atom below the crystal.", "Spin–orbit coupling takes the ground state's density of states at the Fermi level from 0.00 to 0.04 per eV per atom."]}, "run_times": {"this_property": ["r²SCAN+rVV10 single point (12 atoms, 128 k-points): 27 s on 4 vCPUs (Intel Xeon).", "r²SCAN+rVV10 single point, 16 runs: from 24 s (12 atoms, 128 k-points) to 80 s (24 atoms, 64 k-points) on 16 vCPUs (AMD EPYC), summing to 17 min.", "r²SCAN DFPT permittivity and Born charges with their ground state (12 atoms, 5×5×5 k-mesh, further k-points of its own for the field's response): 99 s on 16 vCPUs (AMD EPYC).", "phonopy, phonon spectrum and thermal properties from given force constants (12 atoms): 2 s on 4 vCPUs (AMD EPYC).", "phonopy, phonon density of states from given force constants (12 atoms): 2 s on 4 vCPUs (AMD EPYC).", "phonopy, phonon dispersion from given force constants (12 atoms): 2 s on 4 vCPUs (AMD EPYC).", "Together these used 5.0 vCPU-hours."]}}